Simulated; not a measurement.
{"formula": "Sr6Pd3Pt", "space_group": "P2_1/m", "property": "orbital make-up of the electronic states", "method": {"name": "r²SCAN, with Löwdin's projections of the states", "program": "our DFT code", "known_error": "In our tests on 61 crystals, our DFT code and VASP agreed within 0.05 eV on a centre and 1 point on a share nine times in ten, but another choice of orbitals often changes a share by 10 to 60% of itself, and typically moves a centre by 0.1 eV, or by 0.3 for an early metal's d and 0.7 for a metal's p."}, "notes": ["Our DFT code projects the states on free atoms' orbitals, made orthogonal by Löwdin's method, and our own script averages over energy, so counts and shares are approximate.", "A shell's centre is the mean energy of the middle 80% of its filled states, over all its element's atoms, and its marks are the means around their 10% and 90% points. Its count includes its share of the bonds, so a formally empty shell has one too.", "Energies are from the Fermi level, and states are counted down to −12 eV. A shell may have gaps between its marks, so its centre is a mean and needn't be a level. Weight in a distant band can pull a mark far out, and the centre too.", "Densities of states are of both spins, and are converged to about 5%, except beside narrow peaks and in dips. Those at the Fermi level are averaged over about 0.1 eV, so beside a steep edge they take in its tail.", "The rest of the states lies in shells that aren't named, such as most elements' outer s, or in no orbital, as between the atoms. Most metals' empty p shells aren't projected on, so their neighbours' counts and shares take in part of that weight.", "The empty d shell of Sr is projected on for the shares, and not for the counts.", "The d shell of Sr is wide enough to take in part of the neighbours' states, so its weight at the Fermi level can be too high.", "These states are calculated without spin–orbit coupling, which would split Pt 5d."], "structure": {"cell": {"a": 11.103, "b": 4.283, "c": 14.756, "beta": 110.23}, "sites": [["Sr", "2e", -0.0057, 0.25, 0.3846], ["Sr", "2e", 0.0636, 0.25, 0.908], ["Sr", "2e", 0.3787, 0.25, 0.5939], ["Sr", "2e", 0.6467, 0.25, 0.1781], ["Sr", "2e", 0.6584, 0.25, 0.8982], ["Sr", "2e", 0.7387, 0.25, 0.6792], ["Pd", "2e", 0.1583, 0.25, 0.1518], ["Pd", "2e", 0.4126, 0.25, 0.9742], ["Pd", "2e", 0.8209, 0.25, 0.5034], ["Pt", "2e", 0.4279, 0.25, 0.2663]], "relaxed_in": "r²SCAN", "starting_structure": "a calculated one from the Alexandria database"}, "values": {"filled_shells": {"Pd 4d": {"electrons_per_atom": 9.7, "centre_eV": -2.65, "lower_mark_eV": -3.2, "upper_mark_eV": -1.9}, "Pt 5d": {"electrons_per_atom": 9.6, "centre_eV": -2.63, "lower_mark_eV": -3.2, "upper_mark_eV": -1.9}}, "states_at_the_fermi_level_per_eV_per_atom": 0.41, "mean_states_per_eV_per_atom_in_ranges_from_the_fermi_level": {"−1.5 to 0 eV": 0.42, "−0.3 to 0 eV": 0.42, "0 to 0.3 eV": 0.44, "0 to 1.5 eV": 0.69}, "shares_at_the_fermi_level_percent": {"Sr 4d": 57, "Pd 4d": 5, "Pt 5d": 2, "the rest": 35}, "states_at_the_fermi_level_per_eV_per_atom_of_its_element": {"Sr 4d": 0.39, "Pd 4d": 0.071, "Pt 5d": 0.09}}, "ground_state": {"method": "r²SCAN", "program": "our DFT code", "energy_above_hull_meV_per_atom": 70, "magnetic_order": "none"}, "notes_on_the_results": {"notes": ["Within 1.5 eV of the Fermi level the density of states, per eV and atom and averaged over about 0.1 eV, is highest (1.03) at the upper end of that range. Within 1.5 eV of the Fermi level it is lowest (0.34) at −0.95 eV."]}, "run_times": {"this_property": ["Our DFT code, r²SCAN single point with density of states, 2 runs (20 atoms, 96 k-points, 525-point k-mesh for the density of states): 75 s to 3.1 min each on 16 vCPUs.", "Of these, the runs added for the analysis of the shells (methods run: r²SCAN) used 50 vCPU-minutes.", "Of these, the runs added for the analysis of the Fermi level (methods run: r²SCAN) used 20 vCPU-minutes.", "A calculation may also rest on runs that weren't added for it."]}}